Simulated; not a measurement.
{"formula": "Mg2ZnBi2", "space_group": "Ibam", "property": "relaxed structure and formation energy", "method": {"name": "r²SCAN+rVV10", "program": "dft", "known_error": "On compounds with a large volume per atom in our tests, it missed measured formation enthalpies by 0.06 eV per atom and volumes by 1.7% on average. Its competing phases and elements may have used one too. Put on one zero, their energies agreed within 0.13 meV per atom in nine of ten, but about one magnetic run in fifty ended in another state."}, "notes": ["A learned potential took the relaxation's first steps, and DFT finished it. No distortion of lower symmetry was looked for, except any that an order of spins or orbitals brings, so the crystal may be unstable against one.", "The values with spin–orbit coupling rest on a further run, with no atom moved. All the others leave it out. In our tests on four compounds of Pb, formation energies lay 0.12 eV per atom below measured enthalpies on average without the coupling, and 0.03 below with it.", "The hull is built from a list of measured and predicted phases of these elements, in the same method. Most of those were relaxed by a learned potential and then loosely by DFT, which in a few left the potential's cell as it was.", "Without spin–orbit coupling, which lowers free atoms of Tl, Pb, Bi and Po, the cohesive energy is too high.", "The states at the Fermi level are averaged over about 0.1 eV.", "The formation energy is relative to hcp Mg, hcp Zn and rhombohedral Bi."], "values": {"formation_energy_eV_per_atom": -0.15, "energy_above_hull_meV_per_atom": 57, "cohesive_energy_eV_per_atom": 2.23, "band_gap_eV": 0.0, "states_at_fermi_level_per_eV_per_atom": 0.16, "unenhanced_sommerfeld_coefficient_mJ_per_K2_per_mol_of_atoms": 0.37, "density_g_per_cm3": 7.06, "volume_Å3_per_atom": 25.02, "magnetic_order": "none", "formation_energy_with_spin_orbit_eV_per_atom": -0.127, "band_gap_with_spin_orbit_eV": 0.0, "states_at_fermi_level_with_spin_orbit_per_eV_per_atom": null, "dimensions_of_bonding": 3, "is_polar": false, "nearest_neighbours_Å": {"Zn–Bi": 2.84, "Mg–Bi": 3.0}, "neighbours": {"Mg": "5 Bi at 3.00 to 3.17 Å, 2 Zn at 3.06 Å and 3 Mg (1 at 3.36 and 2 at 3.65 Å)", "Zn": "4 Bi at 2.84 Å, 2 Zn at 2.91 Å and 4 Mg at 3.06 Å", "Bi": "2 Zn at 2.84 Å and 5 Mg at 3.00 to 3.17 Å"}, "shortest_distances_of_other_pairs_Å": {"Bi–Bi": 3.88}, "lowest_mixture_of_other_formulas": [{"formula": "Mg3Bi2", "space_group": "P-3m1", "share_of_atoms": 0.667, "formation_energy_eV_per_atom": -0.31, "structure_is_from": "the Materials Project"}, {"formula": "Zn", "share_of_atoms": 0.2}, {"formula": "Bi", "share_of_atoms": 0.133}], "energy_above_that_mixture_meV_per_atom": 57}, "structure": {"cell": {"a": 6.957, "b": 12.365, "c": 5.817}, "sites": [["Mg", "8j", 0.1588, 0.3977, 0], ["Zn", "4a", 0, 0, 0.25], ["Bi", "8j", 0.2356, 0.1467, 0]], "relaxed_in": "r²SCAN+rVV10", "before_relaxation": {"source": "a guess, made by putting other elements into another crystal's structure, and relaxing or resizing it with learned potentials", "space_group": "Ibam", "cell": {"a": 6.983, "b": 12.302, "c": 5.918}, "sites": [["Mg", "8j", 0.1641, 0.3949, 0], ["Zn", "4a", 0, 0, 0.25], ["Bi", "8j", 0.2409, 0.1439, 0]]}}, "notes_on_the_results": {"notes": ["Another structure of this formula, one built by analogy with a form of Mg₂ZnAs₂, in space group P3m1, lies 8 meV per atom below the crystal. That structure has a formation energy of −0.158 eV per atom and 26.3 Å³ per atom, and is listed with 5 atoms in its primitive cell. On its own mesh of k-points, that structure's gap is zero in r²SCAN+rVV10.", "The relaxed crystal is itself among the listed phases, one built by analogy with a form of Ba₂ZnBi₂.", "No moments survive from a start with parallel spins.", "Its electrons could fill whole bands, but these overlap the next by at least 0.74 eV.", "No value is given for the states at the Fermi level with spin–orbit coupling, since the states vary too steeply with energy there for an average to describe them."]}, "run_times": {"relaxation_and_ground_state": ["The learned potential PET-MAD, first guess at the structure, which DFT may not use (10 atoms): 11 s on 4 vCPUs (AMD EPYC).", "r²SCAN+rVV10 single point, 2 runs (10 atoms): 9 s (135 k-points, light settings) and 12 s (32 k-points, spin-polarised) on 4 vCPUs (AMD EPYC).", "r²SCAN+rVV10 single point, 2 runs (10 atoms): 6 s (135 k-points, spin-polarised, light settings) and 12 s (432 k-points) on 16 vCPUs (AMD EPYC).", "r²SCAN+rVV10 relaxation, 2 runs (10 atoms): 11 s (147 k-points, 7 steps) and 12 s (432 k-points, 4 steps) on 16 vCPUs (AMD EPYC).", "r²SCAN+rVV10 single point with band energies (10 atoms, 200 k-points, bands at 169 k-points): 14 s on 16 vCPUs (AMD EPYC).", "r²SCAN+rVV10 single point with density of states (10 atoms, 75 k-points, 600-point k-mesh for the density of states): 7 s on 16 vCPUs (AMD EPYC).", "r²SCAN+rVV10+SOC single point with density of states (10 atoms, 75 k-points, 600-point k-mesh for the density of states): 18 s on 16 vCPUs (AMD EPYC).", "Together these used 23 vCPU-minutes."]}}